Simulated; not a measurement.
{"formula": "LaIn(PO4)2", "space_group": "P-3", "property": "dielectric response", "method": {"name": "r²SCAN perturbation theory, at 0 K", "program": "dft", "known_error": "In our tests against measurements, in r²SCAN, electronic permittivities of main-group and closed-shell compounds were typically 4% too high (65 crystals)."}, "notes": ["The indices and the reflectance, at normal incidence, hold well below the gap and above the vibrations, and the polarisability is by Clausius and Mossotti's relation. A single permittivity is a mean over directions, and the single index and the reflectance follow from the mean electronic permittivity. The principal indices are listed lowest first, and the birefringence is their spread.", "Tensors have x along a and y in the plane of a and b, and a Born tensor is that of the atom at its site's listed position, with a row for each direction of the field. An element's sites are numbered in the structure's order.", "The listed frequencies are harmonic, at Γ and transverse, with each degenerate set given once, and a negative one is imaginary. Stability away from Γ wasn't calculated.", "The remaining notes are on the crystal's structure and ground state.", "The gap in r²SCAN is typically 20 to 30% too narrow, by our tests."], "caution": "Some of these results are doubtful; see the notes after them.", "structure": {"cell": {"a": 5.008, "c": 7.201}, "sites": [["La", "1a", 0, 0, 0], ["In", "1b", 0, 0, 0.5], ["P", "2d", "1/3", "2/3", 0.2328], ["O", "2d", "1/3", "2/3", 0.0204], ["O", "6g", 0.0872, 0.3438, 0.2981]], "relaxed_in": "r²SCAN", "starting_structure": "a calculated one from the Alexandria database"}, "values": {"static_permittivity": null, "electronic_permittivity": 3.15, "ionic_permittivity": null, "refractive_index": 1.77, "principal_refractive_indices": [1.767, 1.767, 1.787], "birefringence": 0.021, "reflectance_below_the_gap": 0.078, "electronic_polarisability_Å3_per_formula_unit": 15.6, "static_permittivity_tensor": null, "electronic_permittivity_tensor": [[3.12, 0, 0], [0, 3.12, 0], [0, 0, 3.19]], "born_charges_e": [{"site": "La", "mean": 4.13, "tensor": [[4.14, 0.11, 0], [-0.11, 4.14, 0], [0, 0, 4.1]]}, {"site": "In", "mean": 3.59, "tensor": [[3.23, 0.27, 0], [-0.27, 3.23, 0], [0, 0, 4.32]]}, {"site": "P", "mean": 3.46, "tensor": [[3.79, -0.45, 0], [0.45, 3.79, 0], [0, 0, 2.81]]}, {"site": "O1", "mean": -1.76, "tensor": [[-1.72, 0.06, 0], [-0.06, -1.72, 0], [0, 0, -1.85]]}, {"site": "O2", "mean": -1.85, "tensor": [[-1.1, -0.1, 0.05], [-0.23, -2.74, 0.38], [0.1, 0.41, -1.72]]}], "infrared_active_frequencies_cm-1": [-32, 137, 155, 196, 206, 324, 412, 542, 584, 1007, 1042, 1065], "permittivity_that_each_adds": null, "other_optical_frequencies_cm-1": [131, 172, 242, 303, 427, 578, 588, 1006, 1024, 1114], "highest_polar_longitudinal_frequency_cm-1": 1152}, "ground_state": {"method": "r²SCAN", "program": "dft", "energy_above_hull_meV_per_atom": 57, "magnetic_order": "none"}, "notes_on_the_results": {"notes": ["The static permittivity is too unsure to count as a result. A vibration at Γ is imaginary, at 32i cm⁻¹, so in r²SCAN the crystal would distort, unless zero-point motion or heat holds it. The ions' response holds only at a minimum. From the electrons and the real vibrations alone, the static permittivity would be 9.89 in the plane of a and b and 9.10 along c, with a mean of 9.63. That leaves out a polar vibration that came out imaginary or at zero, so a real crystal's value may be far higher for a field along that vibration's dipole.", "The lowest optical vibration's kinetic energy is 49% La, 33% O and 15% In, and the highest one's 60% O and 40% P.", "By site, the lowest vibration's kinetic energy is 49% La, 23% O1 and 15% In.", "The structure's symmetry forbids piezoelectricity."]}, "run_times": {"this_property": ["r²SCAN DFPT Γ-point phonons, permittivity and Born charges with their ground state (12 atoms, 72 k-points, further k-points of its own for the field's response): 40 s on 16 vCPUs (Intel Xeon)."]}}